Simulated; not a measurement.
{"formula": "Zn2InGa2", "space_group": "I4/mmm", "property": "plasma frequency and Fermi velocity", "method": {"name": "r²SCAN", "program": "The DFT code and BoltzTraP2 26.3.1", "known_error": "In our tests on 28 metals, its plasma frequencies missed the measured ones by 13% in the median and were mostly too high, most of all in the magnets Fe and FeSn, at 1.7 and 2.6 times the measured."}, "notes": ["BoltzTraP2 interpolated the bands from 525 irreducible k-points. The sums over the Fermi surface are at 300 K, without spin–orbit coupling. The plasma frequency is Drude's, unscreened. All electrons are taken to have one mean free path λ, which isn't calculated. Correlations that make electrons heavier are left out."], "values": {"plasma_frequency_eV": 8.56, "rms_fermi_velocity_1e5_m_per_s": 13.9, "resistivity_times_mean_free_path_1e-16_ohm_m2": 9.68, "lowest_plasma_frequency_eV": 6.06, "highest_plasma_frequency_eV": 9.56, "resistivity_times_mean_free_path_along_best_axis_1e-16_ohm_m2": 7.91, "resistivity_times_mean_free_path_along_worst_axis_1e-16_ohm_m2": 17.5}, "structure": {"cell": {"a": 3.952, "c": 11.831}, "sites": [["Zn", "4e", 0, 0, 0.3964], ["In", "2a", 0, 0, 0], ["Ga", "4d", 0, 0.5, 0.25]], "relaxed_in": "r²SCAN", "starting_structure": "a calculated one from the Alexandria database"}, "ground_state": {"method": "r²SCAN", "program": "dft", "energy_above_hull_meV_per_atom": 55, "magnetic_order": "none"}, "notes_on_the_results": {"notes": ["The plasma frequency is 9.56 eV in the ab plane and 6.06 along c, with a root mean square of 8.56. On their own k-mesh, these sums have 0.27 states per eV and atom at the Fermi level.", "The resistivity times λ is 7.91 × 10⁻¹⁶ Ω m² in the ab plane and 17.5 along c, with a harmonic mean of 9.68."]}, "run_times": {"this_property": ["r²SCAN single point with band energies, 4 runs (5 atoms, 512 k-points): from 10 s (bands at 210 k-points) to 16 s (bands at 320 k-points) on 4 vCPUs (AMD EPYC), summing to 53 s.", "r²SCAN single point with band energies (5 atoms, 512 k-points, bands at 525 k-points): 8 s on 16 vCPUs (AMD EPYC).", "BoltzTraP2, band interpolation and Boltzmann transport, 3 runs (5 atoms, 5 bands): from 11 s (525 irreducible k-points) to 13 s (210 irreducible k-points) on 4 vCPUs (AMD EPYC), summing to 36 s.", "Together these used 8.1 vCPU-minutes."]}}